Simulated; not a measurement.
{"formula": "BiInSe2", "space_group": "C2/m", "property": "Seebeck coefficient against doping and temperature", "of": {"carriers": "electrons"}, "method": {"name": "Boltzmann equation at a constant relaxation time, on r²SCAN's bands with spin–orbit coupling and without rVV10", "program": "The DFT code and BoltzTraP2 26.3.1", "known_error": "In our tests on six undoped semimetals at 300 K, it had the wrong sign in four, and missed the measured coefficients by 9 to 177 μV/K. In later tests with the DFT code on ScAs and WSi₂, whose bands overlap by over 1 eV, it had the right signs, and missed their small coefficients by up to 7 μV/K. Our only test on a doped crystal whose bands overlap by over 0.1 eV in r²SCAN was Cu₃SbSe₄, which is really a semiconductor, and there it missed measured coefficients by up to 340 μV/K."}, "notes": ["BoltzTraP2 interpolated the bands from 674 k-points that symmetry leaves distinct, and misses further points near the edges by about 1 meV.", "Each mass is that of one parabolic band with as many electrons and the same conductivity or Seebeck coefficient. Those are of the electrons alone, and count the undoped crystal's own among them.", "The values without an axis are for grains of all orientations side by side. In so low a symmetry the axes are the conductivity's principal ones, which are found anew at each doping and temperature.", "While one sign of carrier conducts, the coefficient depends on how the relaxation time changes with energy, and not on its length. The second set of values has scattering in proportion to the density of states, which in doped crystals missed measurements by more, nearly always falling short, and sometimes had the wrong sign. Among undoped semimetals it had the measured sign in CoSi, NbP, NbAs, TaAs and ScAs, but on r²SCAN's bands not in Fe₂VAl.", "Doping only moves the Fermi level in the static crystal's bands, which is crude at 10²¹ per cm³. Phonon drag and polarons are left out, and whether the crystal can be so doped or so heated isn't calculated."], "caution": "Some of these results are doubtful; see the notes after them.", "structure": {"cell": {"a": 17.454, "b": 4.116, "c": 6.714, "beta": 90.51}, "sites": [["Bi", "4i", 0.247, 0, 0.6695], ["In", "2a", 0, 0, 0], ["In", "2d", 0, 0.5, 0.5], ["Se", "4i", 0.0865, 0, 0.6612], ["Se", "4i", 0.4141, 0, 0.8302]], "relaxed_in": "r²SCAN+rVV10", "starting_structure": "a calculated one from the Alexandria database"}, "values": {"net_doping_per_cm3": [1e+18, 1e+19, 1e+20, 1e+21], "seebeck_coefficient_microvolt_per_K": {"300 K": [21, 20, 4, -18], "600 K": [28, 26, 4, -35], "900 K": [23, 21, 0, -48]}, "seebeck_coefficient_with_scattering_by_density_of_states_microvolt_per_K": {"300 K": [-17, -18, -19, 21], "600 K": [-25, -26, -24, 33], "900 K": [-22, -22, -19, 38]}, "seebeck_coefficient_by_axis_microvolt_per_K": {"best conducting": {"300 K": [61, 62, -25, -8], "600 K": [99, 99, -48, -16], "900 K": [110, 110, -67, -24]}, "second": {"300 K": [-26, -26, 61, -30], "600 K": [-50, -50, 94, -58], "900 K": [-71, -70, 100, -74]}, "third": {"300 K": [-9, -9, -12, -35], "600 K": [-26, -26, -29, -66], "900 K": [-47, -47, -51, -88]}}, "conductivity_over_relaxation_time_1e18_per_ohm_m_s": {"300 K": [21, 21, 19, 55], "600 K": [22, 22, 21, 53], "900 K": [24, 24, 23, 50]}, "conductivity_over_relaxation_time_by_axis_1e18_per_ohm_m_s": {"best conducting": {"300 K": [33, 31, 32, 95], "600 K": [34, 33, 34, 90], "900 K": [37, 36, 36, 85]}, "second": {"300 K": [25, 25, 18, 48], "600 K": [27, 27, 22, 46], "900 K": [30, 30, 27, 44]}, "third": {"300 K": [5.9, 5.9, 6.5, 21], "600 K": [6.1, 6.1, 6.8, 22], "900 K": [6.4, 6.5, 7.2, 22]}}, "undoped_seebeck_coefficient_microvolt_per_K": {"300 K": 21, "600 K": 28, "900 K": 23}, "undoped_seebeck_coefficient_with_scattering_by_density_of_states_microvolt_per_K": {"300 K": -17, "600 K": -25, "900 K": -22}, "undoped_seebeck_coefficient_by_axis_microvolt_per_K": {"best conducting": {"300 K": 61, "600 K": 99, "900 K": 110}, "second": {"300 K": -26, "600 K": -50, "900 K": -71}, "third": {"300 K": -9, "600 K": -26, "900 K": -47}}, "undoped_conductivity_over_relaxation_time_1e18_per_ohm_m_s": {"300 K": 21, "600 K": 22, "900 K": 24}, "undoped_conductivity_over_relaxation_time_by_axis_1e18_per_ohm_m_s": {"best conducting": {"300 K": 33, "600 K": 34, "900 K": 37}, "second": {"300 K": 25, "600 K": 27, "900 K": 29}, "third": {"300 K": 5.9, "600 K": 6.1, "900 K": 6.4}}, "undoped_carriers_of_each_sign_per_cm3": {"300 K": 8.3e+19, "600 K": 9.8e+19, "900 K": 1.2e+20}, "fermi_level_above_the_conduction_band_bottom_eV": {"300 K": [0.26, 0.27, 0.34, 0.77], "600 K": [0.28, 0.28, 0.34, 0.75], "900 K": [0.29, 0.3, 0.35, 0.73]}, "conductivity_mass_in_electron_masses": {"300 K": [0.21, 0.21, 0.24, 0.52], "600 K": [0.23, 0.23, 0.26, 0.53], "900 K": [0.26, 0.26, 0.29, 0.56]}, "seebeck_mass_in_electron_masses": {"300 K": [0.21, 0.21, 0.23, 0.59], "600 K": [0.23, 0.23, 0.25, 0.59], "900 K": [0.26, 0.26, 0.28, 0.55]}, "highest_power_factor_over_relaxation_time_1e10_W_per_m_K2_s": {"300 K": 1.9, "600 K": 6.6, "900 K": 12}, "doping_at_that_power_factor_per_cm3": {"300 K": 7e+20, "600 K": 8e+20, "900 K": 8e+20}, "seebeck_coefficient_at_that_power_factor_microvolt_per_K": {"300 K": -20, "600 K": -38, "900 K": -52}, "overlap_of_these_bands_eV": 0.42}, "ground_state": {"method": "r²SCAN+rVV10", "program": "dft", "energy_above_hull_meV_per_atom": 42, "magnetic_order": "none"}, "notes_on_the_results": {"notes": ["The undoped crystal's own electrons and holes change the coefficient by 10 μV/K or more up to 10²⁰ per cm³ at 300 K, up to 10²⁰ at 600 K and up to 10²⁰ at 900 K, and the second set's often at heavier doping and lower temperature too. Those values, of which some even have their sign reversed, hang on the overlap, and on giving electrons and holes the same relaxation time. r²SCAN can close a real gap. HSE06 gives these bands no gap.", "The bands have an overlap of 0.42 eV, against an overlap of 0.18 eV without spin–orbit coupling. A narrow gap or an overlap can change much with the method, and these results with it.", "Within 0.3 eV of their bottom, the conduction bands have minima at the zone-boundary point k = (1, 0, 0) (one valley). Here k is in the reciprocal axes of the conventional cell. Valleys with a barrier of under 15 meV between them count as one.", "If the real crystal has a gap, even HSE06 may leave it too narrow or closed, since the structure was relaxed without one, which can move the bonds that set it.", "The undoped values hang on the overlap, and the coefficient above all on the assumption that electrons and holes have the same relaxation time. At 300, 600 and 900 K the two sets disagree even in its sign, so the bands alone don't settle it.", "The highest power factor is sought among the dopings of 10¹⁷ to 10²¹ per cm³ that give the coefficient the carriers' own sign, and leave the Fermi level within 0.5 eV of the overlap. At 300, 600 and 900 K its coefficient is under 100 μV/K in size, so the carriers' own conduction of heat would leave a poor thermoelectric.", "The remaining notes are on the crystal's structure and ground state.", "Spin–orbit coupling takes the ground state's density of states at the Fermi level from 0.02 to 0.04 per eV per atom."]}, "run_times": {"this_property": ["r²SCAN single point (8 atoms, 36 k-points): 9 s on 4 vCPUs (AMD EPYC).", "r²SCAN single point (8 atoms, 360 k-points): 14 s on 16 vCPUs (AMD EPYC).", "r²SCAN single point with band energies (8 atoms, 200 k-points, bands at 254 k-points): 13 s on 16 vCPUs (AMD EPYC).", "r²SCAN single point with band energies (8 atoms, 200 k-points, bands at 10 k-points): 20 s on 4 vCPUs (AMD EPYC).", "r²SCAN+SOC single point with band energies, 4 runs (8 atoms, 240 k-points): from 28 s (bands at 50 k-points) to 65 s (bands at 254 k-points) on 16 vCPUs (AMD EPYC), summing to 3.4 min.", "BoltzTraP2, band interpolation and Boltzmann transport (8 atoms, 7 bands, 674 irreducible k-points): 29 s on 4 vCPUs (AMD EPYC).", "BoltzTraP2, band interpolation and search for valleys (8 atoms, 7 bands, 674 irreducible k-points): 23 s on 4 vCPUs (AMD EPYC).", "Together these used 68 vCPU-minutes."]}}